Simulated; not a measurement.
{"formula": "Hf3PtCu2Zn3", "space_group": "P-62m", "property": "orbital make-up of the electronic states", "method": {"name": "r²SCAN, with Löwdin's projections of the states", "program": "our DFT code", "known_error": "In our tests on 61 crystals, our DFT code and VASP agreed within 0.05 eV on a centre and 1 point on a share nine times in ten, but another choice of orbitals often changes a share by 10 to 60% of itself, and typically moves a centre by 0.1 eV, or by 0.3 for an early metal's d and 0.7 for a metal's p."}, "notes": ["Our DFT code projects the states on free atoms' orbitals, made orthogonal by Löwdin's method, and our own script averages over energy, so counts and shares are approximate.", "A shell's centre is the mean energy of the middle 80% of its filled states, over all its element's atoms, and its marks are the means around their 10% and 90% points. Its count includes its share of the bonds, so a formally empty shell has one too.", "In our tests against measurement (in arXiv:1505.05245 and arXiv:2007.11150), r²SCAN put the d states of Zn and Cd 1.6 to 3.2 eV too high.", "Energies are from the Fermi level, and states are counted down to −12 eV, or −17 for Hf 5d and Zn 3d. A shell may have gaps between its marks, so its centre is a mean and needn't be a level. Weight in a distant band can pull a mark far out, and the centre too.", "Densities of states are of both spins, and are converged to about 5%, except beside narrow peaks and in dips. Those at the Fermi level are averaged over about 0.1 eV, so beside a steep edge they take in its tail.", "The rest of the states lies in shells that aren't named, such as most elements' outer s, or in no orbital, as between the atoms. Most metals' empty p shells aren't projected on, so their neighbours' counts and shares take in part of that weight.", "These states are calculated without spin–orbit coupling, which would split Hf 5d and Pt 5d."], "structure": {"cell": {"a": 6.846, "c": 3.59}, "sites": [["Hf", "3f", 0.4037, 0, 0], ["Pt", "1a", 0, 0, 0], ["Cu", "2d", "1/3", "2/3", 0.5], ["Zn", "3g", 0.7285, 0, 0.5]], "relaxed_in": "r²SCAN", "starting_structure": "a calculated one from the Open Quantum Materials Database"}, "values": {"filled_shells": {"Hf 5d": {"electrons_per_atom": 3.3, "centre_eV": -2.29, "lower_mark_eV": -5.7, "upper_mark_eV": -0.3}, "Pt 5d": {"electrons_per_atom": 9.1, "centre_eV": -3.83, "lower_mark_eV": -5.9, "upper_mark_eV": -2.3}, "Cu 3d": {"electrons_per_atom": 9.6, "centre_eV": -3.71, "lower_mark_eV": -4.4, "upper_mark_eV": -3.1}, "Zn 3d": {"electrons_per_atom": 9.9, "centre_eV": -7.3, "lower_mark_eV": -7.5, "upper_mark_eV": -6.8}}, "states_at_the_fermi_level_per_eV_per_atom": 0.64, "mean_states_per_eV_per_atom_in_ranges_from_the_fermi_level": {"−1.5 to 0 eV": 0.6, "−0.3 to 0 eV": 0.69, "0 to 0.3 eV": 0.68, "0 to 1.5 eV": 0.42}, "shares_at_the_fermi_level_percent": {"Hf 5d": 63, "Cu 3d": 5, "Pt 5d": 4, "Zn 3d": 1, "the rest": 27}, "states_at_the_fermi_level_per_eV_per_atom_of_its_element": {"Hf 5d": 1.21, "Pt 5d": 0.25, "Cu 3d": 0.15, "Zn 3d": 0.015}}, "ground_state": {"method": "r²SCAN", "program": "our DFT code", "energy_above_hull_meV_per_atom": 55, "magnetic_order": "none"}, "notes_on_the_results": {"notes": ["Within 1.5 eV of the Fermi level the density of states, per eV and atom and averaged over about 0.1 eV, is highest (0.77) at the upper end of that range. Within 1.5 eV of the Fermi level it is lowest (0.25) at +0.55 eV."]}, "run_times": {"this_property": ["Our DFT code, r²SCAN single point with density of states (9 atoms, 360 k-points, 2,178-point k-mesh for the density of states): 2.9 min on 4 vCPUs (Intel Xeon)."]}}